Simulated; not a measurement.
{"formula": "Cu2GaAlSe4", "space_group": "I-42m", "property": "point defect", "of": {"defect": "Al on Ga's site"}, "method": {"name": "r²SCAN supercell at one k-point, searched from several starting structures in PBEsol, corrected for its size, and set against HSE06's band edges", "program": "VASP 6.6.1, with our DFT code for the band edges and the permittivity, and pydefect 0.10.1 for the correction"}, "notes": ["Charges from +2 to −2 were calculated, in a supercell of 48 atoms whose images lie 10.4 Å apart. There, at one mean-value k-point, away from Γ, VASP relaxed 14 defect structures with PBEsol, and then, with r²SCAN, the best at each charge that the defect held. A relaxation stops, often at its first step in the second functional, once it is predicted to gain under 4 meV more in the first or 8 meV in the second, and that gain is counted. One that runs out of steps may have up to 50 meV left. The size correction (after Kumagai and Oba) uses a static permittivity of 9.9 to 10.7 by axis.", "An electron that might trap itself beside it wasn't sought. Only the nearest neighbours are listed, so longer bonds may be left out.", "The remaining notes are on the crystal's structure and ground state.", "r²SCAN puts Cu's and Ag's filled d levels too high, so such a compound's gap is typically 0.6 to 1.1 eV too narrow, and can close."], "structure": {"cell": {"a": 5.542, "c": 11.294}, "sites": [["Cu", "4d", 0, 0.5, 0.25], ["Ga", "2a", 0, 0, 0], ["Al", "2b", 0, 0, 0.5], ["Se", "8i", 0.2481, 0.2481, 0.3728]], "relaxed_in": "r²SCAN", "starting_structure": "a calculated one from the Alexandria database"}, "values": {"host_band_gap_eV": 1.37, "stable_charges": [0], "transition_levels": [], "formation_energy_with_fermi_level_at_valence_band_top_eV": {"0": -0.01}, "formation_energy_with_fermi_level_in_mid_gap_eV": -0.01, "growth_for_these_energies": {"favours_the_defect": "most", "chemical_potentials_from_elements_at_0_K_eV": {"Al": -2.51, "Ga": -1.8}, "in_equilibrium_with": ["the phases into which the crystal would decompose, in its place", "solid CuAlSe₂ from the Materials Project", "solid CuGaSe₂ from the Materials Project"]}}, "ground_state": {"method": "r²SCAN", "program": "our DFT code", "energy_above_hull_meV_per_atom": 13, "magnetic_order": "none"}, "notes_on_the_results": {"notes": ["Aligned by the mean electrostatic potential, HSE06's valence-band top lies 0.63 eV below r²SCAN's, and its conduction-band bottom 0.12 eV above r²SCAN's, whose gap is 0.62 eV with the supercell's settings. Unless it is said below, a deep level stays put while those edges move, so its depth changes by that edge's shift.", "The defect is neutral at every Fermi level, with no level in the gap.", "At a charge of 0, it has 4 Se at 2.42 Å, where Ga had 4 Se at 2.44 Å.", "These energies put the crystal 13 meV per atom above its competing phases of other formulas, which is within the functional's error, so it is taken as level with them, which narrows the chemical potentials' range or fixes them.", "When neutral it costs about nothing, so it mixes freely with the host.", "The remaining notes are on the crystal's structure and ground state.", "Another structure of this formula, one from the Materials Project in space group I-4, lies 12 meV per atom below the crystal."], "on_the_method": {"known_error": "This sort of defect wasn't checked systematically, but donors' levels deeper than 0.1 eV were 0.4 eV from measured ones on average, and anion vacancies' 0.6 eV; formation energies were 0.5 eV off for Schottky and Frenkel pairs, nearly all in halides, and a like calculation of neutral oxygen vacancies was 0.8 eV off."}}, "run_times": {"this_property": ["Our DFT code, r²SCAN single point (8 atoms, 75 k-points): 7 s on 4 vCPUs (AMD EPYC).", "Our DFT code, HSE06 single point with band energies (8 atoms, 5×5×5 k-mesh, bands at 1 k-point): 75 s on 16 vCPUs (AMD EPYC).", "Our DFT code, r²SCAN single point with band energies (8 atoms, 147 k-points, bands at 4 k-points): 8 s on 4 vCPUs (AMD EPYC).", "Our DFT code, r²SCAN DFPT Γ-point phonons, permittivity and Born charges with their ground state (8 atoms, 245 k-points, further k-points of its own for the field's response): 2.5 min on 16 vCPUs (Intel Xeon).", "pydefect, finite-size charge corrections, 12 runs: 2 to 4 s each on 4 vCPUs (AMD EPYC), summing to 28 s.", "Its runs, timed or not, include those on the perfect crystal, and any on an element, but not those behind its hull of competing phases."]}}